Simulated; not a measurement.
{"formula": "Co8RuS8", "space_group": "Fm-3m", "property": "pair of antisites", "of": {"defect": "Co and Ru on each other's sites", "charge": 0}, "method": {"name": "r²SCAN supercell, relaxed in a fixed cell", "program": "dft", "known_error": "It wasn't checked against measurement; in our tests larger cells changed it by up to 0.52 eV, and may change it by more where the two atoms aren't neighbours or leave their sites."}, "notes": ["Two nearby atoms of unlike elements, from among Co and Ru, were exchanged in an antiferromagnetic supercell of 68 atoms that repeats every 9.8 Å, and all atoms were relaxed in the fixed cell.", "The remaining notes are on the crystal's structure and ground state.", "r²SCAN puts the magnetic metals Cr, Fe and Co too low in energy beside many of their compounds, so this crystal's energy above the hull may be too high."], "caution": "The crystal's structure or ground state is in some doubt; see the notes after the results.", "values": {"energy_to_exchange_two_nearby_atoms_eV": 1.12}, "structure": {"cell": {"a": 9.826}, "sites": [["Co", "32f", 0.3748, 0.3748, 0.3748], ["Ru", "4a", 0, 0, 0], ["S", "8c", 0.25, 0.25, 0.25], ["S", "24e", 0.2403, 0, 0]], "relaxed_in": "r²SCAN", "starting_structure": "a calculated one from the Materials Project"}, "ground_state": {"method": "r²SCAN", "program": "dft", "energy_above_hull_meV_per_atom": 17, "magnetic_order": "antiferromagnetic"}, "notes_on_the_results": {"notes": ["The cheapest pair is Co–Ru (4.09 Å), whose exchange takes 1.12 eV.", "The mean distance to the atoms that were nearest to each site goes from 2.17 to 2.25 Å with Ru on Co's site (4 S) and from 2.36 to 2.32 Å with Co on Ru's site (6 S).", "The exchanged atoms' moments: Co +0.0 μB, against −0.6 on its own site. Each is counted in a sphere whose size follows the atom's shortest bond, so part of a change can come from that. It has a net moment of 0.34 μB.", "A learned potential (PET-OMat) gave DFT its first guesses, and found no other low minimum by pushing the atoms around this pair, leaving aside any in which it goes back. Also relaxed: Co–Ru (4.06 Å), 0.02 eV higher.", "The remaining notes are on the crystal's structure and ground state.", "DFT often gives a metal weak moments that the real one lacks, so this one's may not be real.", "In its magnetic order, a distortion strains the crystal by up to 0.3%, which is averaged out in the structure that is given."]}, "run_times": {"this_property": ["The learned potential PET-OMat, relaxations of a supercell with an antisite pair (68 atoms, 2 defect positions): 29 s on 16 vCPUs (Intel Xeon).", "r²SCAN relaxation in a fixed cell, 3 runs (68 atoms, 16 k-points, spin-polarised): from 2.2 min to 3.8 min (both of those: 5 steps) on 16 vCPUs, summing to 9.6 min.", "r²SCAN single point, 12 runs (spin-polarised): from 18 s (34 atoms, 32 k-points) to 15 min (68 atoms, 147 k-points) on 16 vCPUs (AMD EPYC), summing to 47 min.", "Together these used 15 vCPU-hours.", "Its runs, timed or not, include those on the perfect crystal."]}}